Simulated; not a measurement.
{"formula": "La2Pd5", "space_group": "Cccm", "property": "optical response and colour of a metal", "method": {"name": "r²SCAN", "program": "dft", "known_error": "In our tests on 21 metals, its reflectance near 633 nm missed the measured one by 4 percentage points in the median, but by 19 to 28 in copper, TiN and AuAl₂, and in an earlier test by 38 in VN."}, "notes": ["The spectrum is that of independent particles, without local fields or spin–orbit coupling. The free electrons' damping isn't calculated, but taken as 0.1 eV. The transitions between bands are smeared by 0.1 eV, and their lifetimes, which would smooth peaks and dips, are left out.", "A reflectance is a flat surface's at normal incidence, and the colour is that of its mirror reflection in daylight. They and ε are means over polarisations. The film is free-standing and has that mean ε, and the sunlight is AM1.5G. The sphere is far smaller than the wavelength, and a value for a range is a mean over photon energy. The dip is the lowest clear local minimum from 390 to 750 nm, and its place is only rough.", "r²SCAN misplaces the f levels of La, so the transitions from or to them are unreliable.", "The lowest plasmon is taken as the first energy at which ε₁ rises through zero with an ε₂ under 2, or under 5 if that zero is sharp. The strongest peak of energy loss can lie far higher. Over 8 eV ε₁ often grazes zero, so the plasmon can be many eV wide, and another zero could have counted. Its energy hasn't been tested against measurement."], "structure": {"cell": {"a": 7.532, "b": 12.676, "c": 5.877}, "sites": [["La", "8l", 0.2051, 0.3968, 0], ["Pd", "4a", 0, 0, 0.25], ["Pd", "8h", 0, 0.2336, 0.25], ["Pd", "8l", 0.2344, 0.633, 0]], "relaxed_in": "r²SCAN", "starting_structure": "a calculated one from the Alexandria database"}, "values": {"unscreened_plasma_energy_of_free_electrons_eV": 2.68, "least_unscreened_plasma_energy_over_polarisations_eV": 1.97, "polarisation_of_plasmon_and_onset": "along a", "lowest_plasmon_eV": 9.93, "interband_onset_eV": null, "reflectance_percent": {"450 nm": 48, "550 nm": 43, "633 nm": 44, "650 nm": 44}, "permittivity_at_633_nm": {"ε1": 5.3, "ε2": 15}, "dip_in_reflectance": {"wavelength_nm": 520, "reflectance_percent": 43}, "interband_ε2": {"0.5 eV": 67, "0.75 eV": 42, "1 eV": 24, "1.25 eV": 19, "1.5 eV": 17, "2 eV": 15, "3 eV": 15, "5 eV": 10}, "colour_CIELAB": {"L*": 72, "a*": 2, "b*": -4, "C*": 5}, "sunlight_absorbed_by_an_opaque_piece_percent": 48, "daylight_through_a_10_nm_film_percent": 29, "width_of_hyperbolic_range_eV": 0.0, "absorption_of_a_small_sphere_in_water_um2_per_um3": {"400 to 700 nm": 13, "700 to 1350 nm": 6.9}, "mean_interband_ε2_from_800_to_2500_nm": 32}, "ground_state": {"method": "r²SCAN", "program": "dft", "energy_above_hull_meV_per_atom": 77, "magnetic_order": "none"}, "notes_on_the_results": {"notes": ["The free electrons' plasma energy is 2.68 eV (3.3 along a, 2.0 along b and 2.6 along c). The plasmon is given for light polarised along a, where the crystal conducts best. That polarisation's ε₁ first rises through zero at 1.76 eV, but with an ε₂ of 9.5 that is too damped to count as a plasmon. The lowest zero that is sharp, or has little loss, is the plasmon at 9.93 eV.", "For light polarised along a, the ε₂ of the transitions between bands is already over 1 at 0.3 eV, the lowest energy that is looked at, so no onset is given. A clear window, in which it stays under 1 just above the plasmon, is looked for only where the plasmon lies under 5 eV.", "At 633 nm, by axis, ε is 2.7 + 9.1i along a, 5.1 + 18i along b and 8.2 + 19i along c. Depending on the polarisation, it reflects 36% along a, 48% along b and 48% along c, a contrast of 12 points.", "The absorption of a small sphere of it in water has no strong, clear peak between 0.5 and 5 eV, but rises to 51 μm² per μm³ by 5 eV. The sphere's plasmon needs ε₁ near −3.5 and a small ε₂.", "From 2.72 eV to 4.46 eV, ε₁ is negative for one polarisation and positive for another, and that is the widest of several such stretches. But to count as hyperbolic it has to be larger in size than ε₂ in both, and no such range is 0.05 eV wide. Within that stretch it comes nearest at 4.24 eV, where ε is 1.5 + 12i along a, −1.4 + 11i along b and −1.3 + 11i along c."]}, "run_times": {"this_property": ["r²SCAN single point with independent-particle optics (14 atoms, 240 k-points, 120-point k-mesh for the optics, 292 bands, k·p interpolation between the k-points): 8.2 min on 4 vCPUs (Intel Xeon)."]}}